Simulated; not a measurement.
{"formula": "Sr2Ni3IrGe4", "space_group": "P-4m2", "property": "Mössbauer parameters", "of": {"nucleus": "193Ir"}, "method": {"name": "r²SCAN", "program": "dft", "known_error": "These runs use the DFT code's usual PAW data, as the ground state did."}, "notes": ["The hyperfine field rests on the calculated magnetic order, leaves out its orbital and dipolar parts, which can be as large, and isn't given as a value. It has hardly been tested at this nucleus, and may be several times off.", "Spin–orbit coupling is left out, which can move the gradients at and beside Ir. In our tests it moved some heavy elements' by next to nothing, and Bi's in Bi₂Se₃ by over half.", "The gradients are those of the magnetic state, whose order, uneven filling of the orbitals or slight distortion can give a site a gradient or an asymmetry that the structure's symmetry forbids."], "caution": "The crystal's structure or ground state is in some doubt; see the notes after the results.", "values": {"sites": {"Ir": {"isomer_shift_mm_per_s": 0.13, "quadrupole_splitting_mm_per_s": -0.1, "Vzz_1e21_V_per_m2": -0.63, "asymmetry": 0, "Vzz_axis": "along c", "contact_hyperfine_field_T": null}}}, "structure": {"cell": {"a": 4.146, "c": 10.193}, "sites": [["Sr", "2g", 0, 0.5, 0.2565], ["Ni", "1a", 0, 0, 0], ["Ni", "2g", 0, 0.5, 0.6217], ["Ir", "1b", 0.5, 0.5, 0], ["Ge", "1c", 0.5, 0.5, 0.5], ["Ge", "1d", 0, 0, 0.5], ["Ge", "2g", 0, 0.5, 0.8691]], "relaxed_in": "r²SCAN", "starting_structure": "a calculated one from the Alexandria database"}, "ground_state": {"method": "r²SCAN", "program": "dft", "energy_above_hull_meV_per_atom": 38, "magnetic_order": "ferromagnetic", "kind_of_order_is_decided_in_this_method": false}, "notes_on_the_results": {"notes": ["The parameters are for atoms at rest. Velocities are for the γ ray of 73 keV. The splitting has the sign of eQVzz, for the ground level's tabulated quadrupole moment Q of +751 mb (Stone, IAEA, INDC(NDS)-0833, 2021).", "At Ir the calculation gives a contact hyperfine field of +33.5 T, counted as positive along the crystal's net spin moment.", "By Löwdin's projections in the DFT code, Ir's d orbitals hold 8.08 electrons, and dxy + dx²−y² − (dxz + dyz)/2 − dz² is −0.17, with z along the axis of Vzz. These counts move charge from anions to cations, so they compare only between sites with like neighbours, and to about 0.03 electron. A positive imbalance makes Vzz more positive, but uneven p orbitals, which aren't counted, often outweigh it.", "The isomer shift is against Ir metal, from the density at the nucleus by a straight line that is fitted to the measured shifts of 7 sites. So few sites make the known error itself unsure, and five of them are complex ions, which we calculated in salts of our own choice.", "The remaining notes are on the crystal's structure and ground state.", "The magnetic order is undecided, since the lowest states are too close to rank with confidence. DFT often gives a metal weak moments that the real one lacks, so this one's may not be real."]}, "run_times": {"this_property": ["r²SCAN single point with electric field gradients (10 atoms, 2,250 k-points, spin-polarised): 1.8 min on 16 vCPUs (Intel Xeon).", "r²SCAN single point with electric field gradients on a coarser k-mesh as a check (10 atoms, 1,024 k-points, spin-polarised): 5.9 min on 4 vCPUs (Intel Xeon).", "r²SCAN single point (10 atoms, 576 k-points, spin-polarised): 77 s on 16 vCPUs (AMD EPYC).", "Together these used 74 vCPU-minutes."]}}